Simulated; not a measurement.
{"formula": "Sc2Pd4GaAl", "space_group": "P4/mmm", "property": "plasma frequency and Fermi velocity", "method": {"name": "r²SCAN", "program": "The DFT code and BoltzTraP2 26.3.1", "known_error": "In our tests on 28 metals, its plasma frequencies missed the measured ones by 13% in the median and were mostly too high, most of all in the magnets Fe and FeSn, at 1.7 and 2.6 times the measured."}, "notes": ["BoltzTraP2 interpolated the bands from 390 irreducible k-points. The sums over the Fermi surface are at 300 K, without spin–orbit coupling. The plasma frequency is Drude's, unscreened. All electrons are taken to have one mean free path λ, which isn't calculated. Correlations that make electrons heavier are left out."], "structure": {"cell": {"a": 4.48, "c": 6.349}, "sites": [["Sc", "1a", 0, 0, 0], ["Sc", "1d", 0.5, 0.5, 0.5], ["Pd", "4i", 0, 0.5, 0.2466], ["Ga", "1b", 0, 0, 0.5], ["Al", "1c", 0.5, 0.5, 0]], "relaxed_in": "r²SCAN", "starting_structure": "a calculated one from the Open Quantum Materials Database"}, "values": {"plasma_frequency_eV": 5.67, "rms_fermi_velocity_1e5_m_per_s": 6.45, "resistivity_times_mean_free_path_1e-16_ohm_m2": 10.0, "lowest_plasma_frequency_eV": 5.59, "highest_plasma_frequency_eV": 5.72, "resistivity_times_mean_free_path_along_best_axis_1e-16_ohm_m2": 9.95, "resistivity_times_mean_free_path_along_worst_axis_1e-16_ohm_m2": 10.2}, "ground_state": {"method": "r²SCAN", "program": "dft", "energy_above_hull_meV_per_atom": 1, "magnetic_order": "none"}, "notes_on_the_results": {"notes": ["The plasma frequency is 5.72 eV in the ab plane and 5.59 along c, with a root mean square of 5.67. On their own k-mesh, these sums have 0.47 states per eV and atom at the Fermi level.", "The resistivity times λ is 9.95 × 10⁻¹⁶ Ω m² in the ab plane and 10.2 along c, with a harmonic mean of 10.0."]}, "run_times": {"this_property": ["r²SCAN single point with band energies, 2 runs (8 atoms, 360 k-points): 17 s (bands at 72 k-points) and 26 s (bands at 168 k-points) on 4 vCPUs (AMD EPYC).", "r²SCAN single point with band energies, 3 runs (8 atoms, 360 k-points): from 8 s to 12 s (both of those: bands at 320 k-points) on 16 vCPUs (AMD EPYC), summing to 29 s.", "BoltzTraP2, band interpolation and Boltzmann transport, 3 runs (8 atoms, 6 bands): from 8 s (390 irreducible k-points) to 11 s (168 irreducible k-points) on 4 vCPUs (AMD EPYC), summing to 28 s.", "Together these used 12 vCPU-minutes."]}}